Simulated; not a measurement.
{"formula": "WS2", "space_group": "P6_3/mmc", "property": "point defect", "of": {"defect": "interstitial P"}, "method": {"name": "r²SCAN+rVV10 supercell at one k-point, searched from several starting structures in PBEsol, corrected for its size, and set against HSE06's band edges, with the energies of the states that are stable or nearly so from a larger supercell of 114 atoms", "program": "VASP 6.6.1, with our DFT code for the band edges and the permittivity, and pydefect 0.10.1 for the correction", "known_error": "This sort of defect wasn't checked systematically, but donors' levels deeper than 0.1 eV were 0.4 eV from measured ones on average, and anion vacancies' 0.6 eV; formation energies were 0.5 eV off for Schottky and Frenkel pairs, nearly all in halides, and a like calculation of neutral oxygen vacancies was 0.8 eV off; those tests had no larger supercell."}, "notes": ["Charges from +1 to −3 were calculated, in a supercell of 54 atoms whose images lie 9.5 Å apart. There, at one mean-value k-point, away from Γ, VASP relaxed 20 defect structures with PBEsol, and then, with r²SCAN+rVV10, the best at each charge that the defect held. A relaxation stops, often at its first step in the second functional, once it is predicted to gain under 4 meV more in the first or 8 meV in the second, and that gain is counted. One that runs out of steps may have up to 50 meV left. The size correction (after Kumagai and Oba) uses a static permittivity of 5.4 to 13.3 by axis.", "Only its likeliest places were calculated, so a lower one may have been missed. Only the nearest neighbours are listed, so longer bonds may be left out.", "The remaining notes are on the crystal's structure and ground state.", "The gap in r²SCAN+rVV10 is typically 20 to 30% too narrow, by our tests."], "caution": "Some of these results are doubtful; see the notes after them.", "structure": {"cell": {"a": 3.17, "c": 12.492}, "sites": [["W", "2c", "1/3", "2/3", 0.25], ["S", "4f", "1/3", "2/3", 0.6249]], "relaxed_in": "r²SCAN+rVV10", "starting_structure": "a measured one from the Crystallography Open Database"}, "values": {"host_band_gap_eV": 1.58, "stable_charges": [0, -1], "transition_levels": [{"charges": "0/-1", "above_valence_band_eV": 0.09, "below_conduction_band_eV": 1.48, "kind": "shallow acceptor"}], "formation_energy_with_fermi_level_at_valence_band_top_eV": {"+1": 3.95, "0": 3.73, "-1": 3.83}, "formation_energy_with_fermi_level_in_mid_gap_eV": 3.04, "growth_for_these_energies": {"favours_the_defect": "most", "chemical_potentials_from_elements_at_0_K_eV": {"P": 0.0}, "in_equilibrium_with": ["elemental P"]}}, "ground_state": {"method": "r²SCAN+rVV10", "program": "our DFT code", "energy_above_hull_meV_per_atom": 0, "magnetic_order": "none"}, "notes_on_the_results": {"notes": ["Aligned by the mean electrostatic potential, HSE06's valence-band top lies 0.23 eV below r²SCAN+rVV10's, and its conduction-band bottom 0.20 eV above r²SCAN+rVV10's, whose gap is 1.15 eV with the supercell's settings. These values leave out spin–orbit coupling, which narrows the ground state's gap by 0.05 eV. Unless it is said below, a deep level stays put while those edges move, so its depth changes by that edge's shift.", "With r²SCAN+rVV10, VASP also relaxed the states that are stable or nearly so in a larger supercell, of 114 atoms whose images lie 13.8 Å apart, and corrected them likewise. That changed their energies by +0.03 eV at +1, 0.00 eV at 0 and 0.00 eV at −1. The results include those changes, while the structures and any other state's energy are the first cell's. Counting from the valence-band top, the first cell alone gave (0/−1) shallow, about 0.094 eV from the valence-band top by a hydrogen-like model.", "The level (0/−1) is shallow: no deeper state of its hole was found by a search that began in PBEsol, and a hydrogen-like model with a calculated band mass of 0.67 free-electron masses binds it by roughly 0.094 eV. No positive state was found to be stable in the gap (though the crossing (+1/−1) lies only 0.06 eV inside the valence band).", "At a charge of −1, it has 1 S at 1.89 Å, and one S atom has moved 1.3 Å away from it.", "At a charge of +1 it or the atoms near it can rearrange, but the best such structure that was found misses being stable by 0.22 eV where it comes nearest: it has 1 S at 1.92 Å and 2 W at 2.29 Å, and one S atom has moved 1.2 Å away from it.", "At a charge of +1 at least one starting structure didn't settle, or rearranged the whole cell, and is left out.", "With the Fermi level at the valence-band top, the formation energy is 7.68 eV at a charge of −2 and 9.40 eV at −3. By these runs those charges are never stable, and in a larger cell the defect may not keep them.", "The functionals r²SCAN+rVV10 and HSE06 agree that this defect can turn negative (an acceptor level), and that it is stable at a charge of 0 and −1. A level counts here however deep it is, and needn't dope the crystal. No level has a value in two of them. These results aren't independent: the hybrid starts from r²SCAN+rVV10's structures and spins and tries no other charge, and r²SCAN+rVV10 takes HSE06's band edges. The defect wasn't calculated in DD-RSH-CAM.", "Across a series of dopants between the atoms in this crystal, r²SCAN+rVV10, HSE06 and DD-RSH-CAM only partly agree on the trend of the levels that all three give as values. Among 6 dopants, 10 pairs of those levels have the same charges and lie at least 5% of the gap apart in some functional, and all three put 7 of these pairs in the same order. That leaves out any level that one of them doesn't settle, on which they may agree less. On whether a dopant can turn positive, negative, both or neither anywhere in the gap, they agree for 10 of the 11 whose stable charges all three give."]}, "run_times": {"this_property": ["Our DFT code, r²SCAN single point, 2 runs (6 atoms): 5 s (98 k-points) and 5 s (432 k-points) on 4 vCPUs (AMD EPYC).", "Our DFT code, r²SCAN single point with band energies, 4 runs (6 atoms): from 4 s (98 k-points, bands at 7 k-points) to 5 s (98 k-points, bands at 21 k-points) on 4 vCPUs (AMD EPYC), summing to 18 s.", "Our DFT code, HSE06 single point with band energies (6 atoms, 243 k-points, bands at 4 k-points): 33 s on 16 vCPUs (AMD EPYC).", "Our DFT code, r²SCAN DFPT Γ-point phonons, permittivity and Born charges with their ground state (6 atoms, 243 k-points, further k-points of its own for the field's response): 18 s on 16 vCPUs (AMD EPYC).", "pydefect, finite-size charge corrections, 24 runs: 2 to 4 s each on 4 vCPUs (AMD EPYC), summing to 72 s.", "Its runs, timed or not, include those on the perfect crystal, and any on an element, but not those behind its hull of competing phases."]}}